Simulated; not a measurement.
{"formula": "Ba2RhIr", "space_group": "R3m", "property": "Mössbauer parameters", "of": {"nucleus": "193Ir"}, "method": {"name": "r²SCAN+rVV10", "program": "dft", "known_error": "These runs use the DFT code's usual PAW data, as the ground state did."}, "notes": ["The hyperfine field rests on the calculated magnetic order, leaves out its orbital and dipolar parts, which can be as large, and isn't given as a value. It has hardly been tested at this nucleus, and may be several times off.", "Spin–orbit coupling is left out, which can move the gradients at and beside Ir. In our tests it moved some heavy elements' by next to nothing, and Bi's in Bi₂Se₃ by over half.", "The gradients are those of the magnetic state, whose order, uneven filling of the orbitals or slight distortion can give a site a gradient or an asymmetry that the structure's symmetry forbids.", "The remaining notes are on the crystal's structure and ground state.", "The magnetic orders were compared without spin–orbit coupling, which is strong on Rh, and can change which is lowest.", "r²SCAN+rVV10 can give a metal moments that are too large, or that the real one lacks, and can choose the wrong order."], "values": {"sites": {"Ir": {"isomer_shift_mm_per_s": 2.35, "quadrupole_splitting_mm_per_s": 3.0, "Vzz_1e21_V_per_m2": 19.5, "asymmetry": 0, "Vzz_axis": "along c", "contact_hyperfine_field_T": null}}}, "structure": {"cell": {"a": 4.38, "c": 25.591}, "sites": [["Ba", "3a", 0, 0, 0], ["Ba", "3a", 0, 0, 0.1635], ["Rh", "3a", 0, 0, 0.4149], ["Ir", "3a", 0, 0, 0.7485]], "relaxed_in": "r²SCAN+rVV10", "starting_structure": "a calculated one from the Alexandria database"}, "ground_state": {"method": "r²SCAN+rVV10", "program": "dft", "energy_above_hull_meV_per_atom": 37, "magnetic_order": "ferromagnetic"}, "notes_on_the_results": {"notes": ["The parameters are for atoms at rest. Velocities are for the γ ray of 73 keV. The splitting has the sign of eQVzz, for the ground level's tabulated quadrupole moment Q of +751 mb (Stone, IAEA, INDC(NDS)-0833, 2021).", "At Ir the calculation gives a contact hyperfine field of +9.3 T, counted as positive along the crystal's net spin moment.", "By Löwdin's projections in the DFT code, Ir's d orbitals hold 8.00 electrons, and dxy + dx²−y² − (dxz + dyz)/2 − dz² is −0.22, with z along the axis of Vzz. These counts move charge from anions to cations, so they compare only between sites with like neighbours, and to about 0.03 electron. A positive imbalance makes Vzz more positive, but uneven p orbitals, which aren't counted, often outweigh it.", "The isomer shift is against Ir metal, from the density at the nucleus by a straight line that is fitted to the measured shifts of 7 sites. So few sites make the known error itself unsure, and five of them are complex ions, which we calculated in salts of our own choice."]}, "run_times": {"this_property": ["r²SCAN+rVV10 single point with electric field gradients (4 atoms, 8,788 k-points, spin-polarised): 88 s on 16 vCPUs (Intel Xeon).", "r²SCAN+rVV10 single point with electric field gradients on a coarser k-mesh as a check (4 atoms, 3,200 k-points, spin-polarised): 6.6 min on 4 vCPUs (Intel Xeon).", "r²SCAN+rVV10 single point (4 atoms, 1,936 k-points, spin-polarised): 49 s on 16 vCPUs (AMD EPYC).", "Together these used 63 vCPU-minutes."]}}